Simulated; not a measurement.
{"formula": "Sc2Se3", "space_group": "C2/m", "property": "point defect", "of": {"defect": "N on Se's site", "site": ["Se", "4i", 0.2565, 0, 0.7514]}, "method": {"name": "HSE06 supercell at one k-point, with the atoms held where r²SCAN left them after a search in PBEsol, and corrected for its size", "program": "VASP 6.6.1, with our DFT code for the band gap and the permittivities, and pydefect 0.10.1 for the correction"}, "notes": ["Charges from +1 to −1 were calculated, in a supercell of 50 atoms whose images lie 10.9 Å apart. There, at one mean-value k-point, away from Γ, VASP relaxed eleven defect structures with PBEsol, and then, with r²SCAN, the best at each charge that the defect held. A relaxation stops, often at its first step in the second functional, once it is predicted to gain under 4 meV more in the first or 8 meV in the second, and that gain is counted. One that runs out of steps may have up to 50 meV left. The size correction (after Kumagai and Oba) uses a static permittivity of 22 to 24 by axis. Of two sites it is on the one that is lowest at a charge of −1, by 0.03 eV in PBEsol. Its other charges were started only there, and on another site its levels may differ.", "Only the nearest neighbours are listed, so longer bonds may be left out.", "A shallow level's depth isn't the hybrid's own, since the model takes its mass and permittivity from the study in r²SCAN."], "caution": "Some of these results are doubtful; see the notes after them.", "structure": {"cell": {"a": 6.67, "b": 11.542, "c": 6.666, "beta": 109.55}, "sites": [["Sc", "2a", 0, 0, 0], ["Sc", "2d", 0, 0.5, 0.5], ["Sc", "4g", 0, 0.3339, 0], ["Se", "4i", 0.2565, 0, 0.7514], ["Se", "8j", 0.2487, 0.3362, 0.7553]], "relaxed_in": "r²SCAN", "starting_structure": "a calculated one from the Alexandria database"}, "values": {"host_band_gap_eV": 1.4, "stable_charges": [0, -1], "transition_levels": [{"charges": "0/-1", "above_valence_band_eV": 0.01, "below_conduction_band_eV": 1.39, "kind": "shallow acceptor"}]}, "ground_state": {"method": "r²SCAN", "program": "our DFT code", "energy_above_hull_meV_per_atom": 0, "magnetic_order": "none"}, "notes_on_the_results": {"notes": ["VASP then ran HSE06 on two of the defect's structures and on the perfect cell, with the atoms held. Those are the states that were stable in r²SCAN or might become so, and the hybrid hasn't tested any other charge. The valence-band top is the perfect cell's highest level, moved by r²SCAN's step from its k-point to the true top, and the gap of 1.4 eV is HSE06's by our DFT code.", "As the Fermi level rises through the gap, the defect's charge goes from 0 to −1. (0/−1) is shallow: no deeper state of its hole was found, and a hydrogen-like model with a calculated band mass of 0.47 free-electron masses binds it by roughly 0.012 eV. No positive state was found to be stable in the gap.", "Counting from the valence-band top, the study from r²SCAN's energies, in the same gap, has (0/−1) shallow, about 0.012 eV from the valence-band top by a hydrogen-like model.", "At a charge of −1, it has 4 Sc at 2.13 to 2.19 Å, where Se had 4 Sc at 2.69 to 2.75 Å, and lies 0.6 Å off the site, and one Sc atom has moved 0.8 Å towards the defect's site.", "In HSE06 some of the charge is in a band at a charge of 0, so that state is left out.", "These further numbers aren't settled. A state at a charge of 0 isn't counted, since some of the charge is in a band. If it is counted, then by HSE06's own states, at 0 and −1, (0/−1) lies 0.01 eV inside the valence band. The energy of so spread a hole depends on the cell. At its one k-point, the perfect crystal's highest filled level lies 0.25 eV below the valence-band top, and the hole gains up to 0.11 eV by exchange with itself.", "Another form of this crystal is 2 meV per atom lower, so this one may be unstable to a distortion that this supercell can't hold.", "The remaining notes are on the crystal's structure and ground state.", "At its size, the gap in r²SCAN is typically 20 to 40% too narrow, by our tests, and can be under half the real one."], "on_the_method": {"known_error": "Only two deep acceptors' levels were checked, which were 0.06 and 0.13 eV deeper than measured."}}, "run_times": {"this_property": ["Our DFT code, r²SCAN single point (10 atoms, 36 k-points): 6 s on 4 vCPUs (AMD EPYC).", "Our DFT code, HSE06 single point (10 atoms, 4×4×4 k-mesh): 45 s on 16 vCPUs (AMD EPYC).", "Our DFT code, r²SCAN single point with band energies (10 atoms, 84 k-points, bands at 4 k-points): 13 s on 4 vCPUs (AMD EPYC).", "Our DFT code, r²SCAN DFPT Γ-point phonons, permittivity and Born charges with their ground state (10 atoms, 4×4×4 k-mesh, 6×6×6 k-mesh for the density and further k-points of its own for the field's response): 92 s on 16 vCPUs (AMD EPYC).", "pydefect, finite-size charge corrections, 15 runs: 2 to 3 s each on 4 vCPUs, summing to 39 s.", "Its runs, timed or not, include those on the perfect crystal, and the semilocal search for the defect's structures."]}}